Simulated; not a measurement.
{"formula": "Hf8Zn2C3N3", "space_group": "P-3m1", "property": "orbital make-up of the electronic states", "method": {"name": "r²SCAN, with Löwdin's projections of the states", "program": "our DFT code", "known_error": "In our tests on 61 crystals, our DFT code and VASP agreed within 0.05 eV on a centre and 1 point on a share nine times in ten, but another choice of orbitals often changes a share by 10 to 60% of itself, and typically moves a centre by 0.1 eV, or by 0.3 for an early metal's d and 0.7 for a metal's p."}, "notes": ["Our DFT code projects the states on free atoms' orbitals, made orthogonal by Löwdin's method, and our own script averages over energy, so counts and shares are approximate.", "A shell's centre is the mean energy of the middle 80% of its filled states, over all its element's atoms, and its marks are the means around their 10% and 90% points. Its count includes its share of the bonds, so a formally empty shell has one too.", "What a shell has below the lowest energy that is counted, as in the 2s bands of N, O and F, is left out, so its count can be short.", "In our tests against measurement (in arXiv:1505.05245 and arXiv:2007.11150), r²SCAN put the d states of Zn and Cd 1.6 to 3.2 eV too high.", "Energies are from the Fermi level, and states are counted down to −12 eV, or −17 for Zn 3d. A shell may have gaps between its marks, so its centre is a mean and needn't be a level. Weight in a distant band can pull a mark far out, and the centre too.", "Densities of states are of both spins, and are converged to about 5%, except beside narrow peaks and in dips. Those at the Fermi level are averaged over about 0.1 eV, so beside a steep edge they take in its tail.", "The rest of the states lies in shells that aren't named, such as most elements' outer s, or in no orbital, as between the atoms. Most metals' empty p shells aren't projected on, so their neighbours' counts and shares take in part of that weight.", "These states are calculated without spin–orbit coupling, which would split Hf 5d."], "values": {"filled_shells": {"Hf 5d": {"electrons_per_atom": 2.8, "centre_eV": -3.41, "lower_mark_eV": -7.9, "upper_mark_eV": -0.6}, "Zn 3d": {"electrons_per_atom": 9.9, "centre_eV": -6.88, "lower_mark_eV": -7.1, "upper_mark_eV": -6.7}, "C 2p": {"electrons_per_atom": 3.4, "centre_eV": -3.37, "lower_mark_eV": -5.3, "upper_mark_eV": -1.9}, "N 2p": {"electrons_per_atom": 4.1, "centre_eV": -5.74, "lower_mark_eV": -7.4, "upper_mark_eV": -3.9}}, "states_at_the_fermi_level_per_eV_per_atom": 0.29, "mean_states_per_eV_per_atom_in_ranges_from_the_fermi_level": {"−1.5 to 0 eV": 0.4, "−0.3 to 0 eV": 0.3, "0 to 0.3 eV": 0.28, "0 to 1.5 eV": 0.33}, "shares_at_the_fermi_level_percent": {"Hf 5d": 73, "N 2p": 5, "C 2p": 4, "Zn 3d": 1, "the rest": 16}, "states_at_the_fermi_level_per_eV_per_atom_of_its_element": {"Hf 5d": 0.42, "Zn 3d": 0.022, "C 2p": 0.064, "N 2p": 0.081}}, "structure": {"cell": {"a": 3.251, "c": 24.439}, "sites": [["Hf", "2c", 0, 0, 0.1603], ["Hf", "2c", 0, 0, 0.3434], ["Hf", "2d", "1/3", "2/3", 0.0533], ["Hf", "2d", "1/3", "2/3", 0.4454], ["Zn", "2d", "1/3", "2/3", 0.2532], ["C", "1a", 0, 0, 0], ["C", "2d", "1/3", "2/3", 0.8875], ["N", "1b", 0, 0, 0.5], ["N", "2d", "1/3", "2/3", 0.6053]], "relaxed_in": "r²SCAN", "starting_structure": "a calculated one from the Open Quantum Materials Database"}, "ground_state": {"method": "r²SCAN", "program": "our DFT code", "energy_above_hull_meV_per_atom": 91, "magnetic_order": "none"}, "notes_on_the_results": {"notes": ["Within 1.5 eV of the Fermi level the density of states, per eV and atom and averaged over about 0.1 eV, is highest (0.67) at −1.25 eV. It stays above half of that from −1.48 to −0.38 eV. Within 1.5 eV of the Fermi level it is lowest (0.24) at +0.30 eV."]}, "run_times": {"this_property": ["Our DFT code, r²SCAN single point with density of states (16 atoms, 507 k-points, 1,587-point k-mesh for the density of states): 83 s on 16 vCPUs (Intel Xeon)."]}}